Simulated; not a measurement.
{"formula": "CsGeI3", "space_group": "R3m", "property": "large polarons", "method": {"name": "r²SCAN+rVV10, by Fröhlich's model and Feynman's solution of it, from the band masses, the Born charges and the vibrations at Γ, with the response to a field in r²SCAN", "program": "dft", "known_error": "In our tests on six simple semiconductors and halides, the electrons' coupling lay within 20% of the value that follows from measurements in five (listed by Devreese, arXiv:cond-mat/0004497) and was half of it in CuCl (whose measured phonon we took from memory), and holes, edges of d or f bands and compounds of Pb, Bi or Po weren't tested."}, "notes": ["Spin–orbit coupling is left out. Where an edge is made of the levels of I, other than s levels, it can change that carrier's mass severalfold, and the other values change with the mass.", "Masses are in electron masses, at the polar phonons' energy from each band edge, and α is the Fröhlich coupling. The model leaves out short-range forces, which can trap a carrier whatever its α.", "Here k is in the reciprocal vectors of the cell that is given."], "caution": "Some of these results are doubtful; see the notes after them.", "structure": {"cell": {"a": 8.323, "c": 10.508}, "sites": [["Cs", "3a", 0, 0, 0], ["Ge", "3a", 0, 0, 0.4681], ["I", "9b", 0.1657, 0.8343, 0.3367]], "relaxed_in": "r²SCAN+rVV10", "starting_structure": "a measured one from the Crystallography Open Database"}, "values": {"electron_frohlich_coupling": 1.44, "electron_polaron_binding_meV": 25, "electron_polaron_mass_m_e": 0.32, "hole_frohlich_coupling": 0.879, "hole_polaron_binding_meV": 15, "hole_polaron_mass_m_e": 0.13, "mean_longitudinal_polar_phonon_meV": 16}, "ground_state": {"method": "r²SCAN+rVV10", "program": "dft", "energy_above_hull_meV_per_atom": 0, "magnetic_order": "none"}, "notes_on_the_results": {"notes": ["ε∞ is 6.81 and ε₀ is 17.0, and 1/ε∞ − 1/ε₀, as a mean over directions, is 0.0877. The longitudinal polar modes that screen most lie between 5 and 21 meV. One mean stands for them only roughly.", "Electrons, at the zone-boundary point k = (0, 0, 1.5): the conductivity mass is 0.22, and α uses ⟨√m⟩² = 0.31. Summed over the polar modes, α is 1.44, and with a mean phonon of 17 meV the length √(ħ/2mω) is 27.0 Å. The polaron is bound by 24.8 meV, and its mass is 0.32. With the band's anisotropy, the coupling adds to the polaron's mass, to first order, as α = 1.98 would in a round band. By direction and band, the masses run from about 0.081 to 0.64 or more, so one mass stands for them only roughly.", "Holes, at the zone-boundary point k = (0, 0, 1.5): the conductivity mass is 0.11, and α uses ⟨√m⟩² = 0.11. Summed over the polar modes, α is 0.88, and with a mean phonon of 17 meV the length √(ħ/2mω) is 44.8 Å. The polaron is bound by 14.7 meV, and its mass is 0.13.", "Each band within 0.12 eV of an edge is calculated out to 0.4 Å⁻¹ from it, and interpolated smoothly between the calculated directions. The conductivity mass is from the carriers' mean squared speed in those bands, by Boltzmann's weights. Their kT is set to two fifths of the phonons' energy, so that a parabolic band's current would be carried at that energy.", "For the coupling and the range of masses, a band is taken as a parabola in each direction, which understates α and the polaron's mass where it flattens further out. Where it doesn't reach the phonons' energy, the parabola is fitted where it comes nearest to that, and is rough. In the coupling, a split-off band counts by its Boltzmann factor at 300 K, or is left out if it's over 0.04 eV away and flat in some direction. A polaron's mass is the conductivity mass times the factor that Feynman's whole solution gives for the ellipsoid that best fits its band.", "With so narrow a calculated gap, ε∞ and a light band's mass can be far off, and the polarons' values with them.", "The remaining notes are on the crystal's structure and ground state.", "At its size, the gap in r²SCAN+rVV10 is typically 20 to 40% too narrow, by our tests, and can be under half the real one."]}, "run_times": {"this_property": ["r²SCAN+rVV10 finite-difference Γ-point phonons with their ground state (5 atoms, 108 k-points): 28 s on 16 vCPUs (AMD EPYC).", "r²SCAN DFPT permittivity and Born charges with their ground state (5 atoms, 108 k-points, 256-point k-mesh for the density and further k-points of its own for the field's response): 2.4 min on 4 vCPUs (AMD EPYC).", "r²SCAN+rVV10 single point with band energies (5 atoms, 108 k-points, bands at 56 k-points): 13 s on 4 vCPUs (AMD EPYC).", "Together these used 18 vCPU-minutes."]}}